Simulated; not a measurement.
{"formula": "CaGeO3", "space_group": "Pnma", "property": "point defect", "of": {"defect": "Ca on Ge's site"}, "method": {"name": "r²SCAN supercell at one k-point, searched from several starting structures in PBEsol, corrected for its size, and set against HSE06's band edges", "program": "VASP 6.6.1, with our DFT code for the band edges and the permittivity, and pydefect 0.10.1 for the correction", "known_error": "This sort of defect wasn't checked systematically, but donors' levels deeper than 0.1 eV were 0.4 eV from measured ones on average, and anion vacancies' 0.6 eV, and localised holes were up to 0.8 eV too deep; formation energies were 0.5 eV off for Schottky and Frenkel pairs, nearly all in halides, and a like calculation of neutral oxygen vacancies was 0.8 eV off."}, "notes": ["Charges from 0 to −2 were calculated, in a supercell of 80 atoms whose images lie 10.5 Å apart. There, at one mean-value k-point, away from Γ, VASP relaxed twelve defect structures with PBEsol, and then, with r²SCAN, the best at each charge that the defect held. A relaxation stops, often at its first step in the second functional, once it is predicted to gain under 4 meV more in the first or 8 meV in the second, and that gain is counted. One that runs out of steps may have up to 50 meV left. The size correction (after Kumagai and Oba) uses a static permittivity of 17.1 to 19.0 by axis.", "The remaining notes are on the crystal's structure and ground state.", "A real form can lie above another if it is made at high pressure or temperature. DFT can also misrank two forms, as r²SCAN puts rutile above anatase, and hcp Co above bcc.", "The gap in r²SCAN is typically 20 to 30% too narrow, by our tests."], "caution": "Some of these results are doubtful; see the notes after them.", "structure": {"cell": {"a": 5.285, "b": 7.449, "c": 5.261}, "sites": [["Ca", "4c", 0.035, 0.25, 0.493], ["Ge", "4a", 0, 0, 0], ["O", "4c", 0.4882, 0.25, 0.5676], ["O", "8d", 0.2145, 0.5351, 0.7136]], "relaxed_in": "r²SCAN", "starting_structure": "a calculated one from the Materials Project"}, "values": {"host_band_gap_eV": 3.88, "stable_charges": [0, -1, -2], "further_charges_may_be_stable": true, "transition_levels": [{"charges": "0/-1", "above_valence_band_eV": null, "below_conduction_band_eV": null}, {"charges": "-1/-2", "above_valence_band_eV": 1.52, "below_conduction_band_eV": 2.37, "kind": "hole localised at the defect"}], "formation_energy_with_fermi_level_at_valence_band_top_eV": {"0": null, "-1": 6.25, "-2": 7.76}, "formation_energy_with_fermi_level_in_mid_gap_eV": 3.88, "growth_for_these_energies": {"favours_the_defect": "most", "chemical_potentials_from_elements_at_0_K_eV": {"Ca": -5.89, "Ge": -3.44}, "in_equilibrium_with": ["the phases into which the crystal would decompose, in its place", "O₂ gas at 1000 K and 1 bar", "solid CaGe₂O₅ from the Materials Project", "solid Ca₂GeO₄ from the Materials Project"]}, "opposite_growth": {"chemical_potentials_from_elements_at_0_K_eV": {"Ca": -4.17, "Ge": 0.0}, "in_equilibrium_with": ["the phases into which the crystal would decompose, in its place", "elemental Ge", "solid CaGe₂O₅ from the Materials Project", "solid Ca₂GeO₄ from the Materials Project"], "adds_to_formation_energy_eV": 1.72}, "unpaired_electrons": {"-1": 1, "-2": 0}, "capture_of_a_carrier": {"charge_before": -1, "captures": "electron", "zero_phonon_line_eV": 2.37, "relaxation_energy_eV": 1.47, "mean_phonon_energy_meV": 64, "huang_rhys_factor": 23.1, "classical_barrier_to_nonradiative_capture_eV": 0.14, "emission_peak_if_radiative_eV": 0.9, "emission_width_at_300_K_eV": 0.78}}, "ground_state": {"method": "r²SCAN", "program": "our DFT code", "energy_above_hull_meV_per_atom": 65, "magnetic_order": "none"}, "notes_on_the_results": {"notes": ["Aligned by the mean electrostatic potential, HSE06's valence-band top lies 0.83 eV below r²SCAN's, and its conduction-band bottom 0.21 eV above r²SCAN's, whose gap is 2.85 eV with the supercell's settings. Unless it is said below, a deep level stays put while those edges move, so its depth changes by that edge's shift.", "The level (0/−1) isn't given: a further hole may well be held like the one before it, but this method can't show how deeply. At the level (−1/−2) the hole is localised on a pair of O that were 2.60 Å apart. Its energy is taken from the orbital that it empties, in the distorted cell with that orbital filled, since r²SCAN would spread it out, and moves with the valence-band top from r²SCAN to HSE06. It isn't known whether the defect can turn positive.", "At a charge of −2, it has 6 O at 2.12 Å, where Ge had 6 O at 1.90 Å. At a charge of −1 the defect has the localised hole. It is shared by two O, which close from 2.60 to 2.23 Å and hold 45% and 42% of its orbital.", "At a charge of 0 it or the atoms near it can rearrange, but the best such structure that was found misses being stable by 0.47 eV where it comes nearest: it has 6 O at 2.04 to 2.17 Å, where Ge had 6 O at 1.90 Å, and one O atom has moved 1.3 Å off its site, and two O have formed a bond of 1.51 Å.", "These energies put the crystal 56 meV per atom above its competing phases of other formulas, so it is taken as level with them, which narrows the chemical potentials' range or fixes them.", "At a charge of −1 the defect can capture an electron from the conduction-band bottom, which frees 2.37 eV. The atoms then move, by 2.7 amu^½ Å in mass-weighted distance, and give 1.47 eV to phonons, so the emission peaks at 0.90 eV. Of that relaxation, 0.38 eV is the correction for the cell's size, mostly for the ions' polarisation beyond it. The motion and its forces are only those within the cell. By the forces that set off that motion, the phonons' mean energy is 64 meV, and so the Huang–Rhys factor is 23. That makes the band 0.72 eV wide at half its height in the cold, and 0.78 eV at 300 K. The two states' parabolas cross 0.14 eV up, which is the classical barrier to capture without light. Any error in HSE06's gap passes into these energies. Stiff modes rule the phonons' mean energy, so the Huang–Rhys factor is a lower bound. In our tests in GaN, this method's emission peaks were 0.15 to 0.9 eV too low.", "These further numbers aren't settled. By r²SCAN's own states, at 0, −1 and −2, without the trapped one, (0/−2) lies 0.57 eV above the valence-band top, and the metastable (0/−1) lies 0.75 eV above the valence-band top. A carrier in a wide orbital is counted from its band edge there, and moves with it from r²SCAN to HSE06. The energy of so spread a hole depends on the cell. At its one k-point, the perfect crystal's highest filled level lies 0.12 eV below the valence-band top.", "By this method a hole also traps itself in the perfect crystal, by 0.39 eV, so no more than the rest of its depth binds it to the defect.", "These numbers aren't settled, and are only for information. With the Fermi level at the valence-band top, the formation energy came out at 6.16 eV or less at a charge of 0. A bound isn't a run's energy, but that of the next charge with a weakly bound carrier added.", "O₂ is taken as no richer than at 1000 K and 1 bar, and all else is at 0 K. No growth is in equilibrium with so unstable a crystal. Its own atoms' chemical potentials are on average 0.06 eV higher than those that are used, and one element's may be many times that, which would shift the formation energies, but not the levels.", "Only the nearest neighbours are listed, so longer bonds may be left out. HSE06 often makes so wide a gap too narrow, by a few tenths of an eV or, in the widest, by over 2 eV, so levels may lie further from one edge or both than is given, and one just inside the true gap may be missed. The edges' error also passes into the formation energies of charged states, and of those with a shallow or localised carrier.", "The remaining notes are on the crystal's structure and ground state.", "The crystal lies 65 meV per atom above another structure of this formula, one from the Materials Project in space group I4_1/a."]}, "run_times": {"this_property": ["Our DFT code, r²SCAN single point (20 atoms, 54 k-points): 9 s on 4 vCPUs (AMD EPYC).", "Our DFT code, HSE06 single point (20 atoms, 54 k-points): 46 s on 16 vCPUs (AMD EPYC).", "Our DFT code, r²SCAN single point with band energies (20 atoms, 96 k-points, bands at 4 k-points): 15 s on 4 vCPUs (AMD EPYC).", "Our DFT code, r²SCAN DFPT Γ-point phonons, permittivity and Born charges with their ground state (20 atoms, 72 k-points, further k-points of its own for the field's response): 61 s on 16 vCPUs (AMD EPYC).", "pydefect, finite-size charge corrections, 15 runs: 2 to 3 s each on 4 vCPUs, summing to 34 s.", "Its runs, timed or not, include those on the perfect crystal, and any on an element, but not those behind its hull of competing phases."]}}